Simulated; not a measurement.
{"formula": "MgCrO3", "space_group": "Pnma", "property": "orbital make-up of the electronic states", "method": {"name": "r²SCAN+U (U = 1 eV on Cr), with Löwdin's projections of the states", "program": "our DFT code", "known_error": "In our tests on eleven compounds of Cr to Ni, VASP's U, which acts on other orbitals than our DFT code's, gave the d states 1 to 9 points more of the valence edge, in one made the lowest empty state another band's, and moved the d states' centre up by up to 0.4 eV and the anion's p down by up to 0.6 in the five where those were compared, while another choice of orbitals often changes a share by 10 to 60% of itself."}, "notes": ["Our DFT code projects the states on free atoms' orbitals, made orthogonal by Löwdin's method, and our own script averages over energy, so counts and shares are approximate.", "A shell's centre is the mean energy of the middle 80% of its filled states, over all its element's atoms, and its marks are the means around their 10% and 90% points. Its count includes its share of the bonds, so a formally empty shell has one too.", "What a shell has below the lowest energy that is counted, as in the 2s bands of N, O and F, is left out, so its count can be short.", "Energies are from the valence-band top, and states are counted down to −12 eV. A shell may have gaps between its marks, so its centre is a mean and needn't be a level. Weight in a distant band can pull a mark far out, and the centre too.", "The U lowers the filled states of the shell that it acts on and raises the empty ones, so these figures depend on its size.", "The shares of the highest filled and the lowest empty state are means over any states that are degenerate with them. Those within 0.3 eV can differ, since a flatter band nearby can outweigh that state.", "The rest of the states lies in shells that aren't named, such as most elements' outer s, or in no orbital, as between the atoms. Most metals' empty p shells aren't projected on, so their neighbours' counts and shares take in part of that weight.", "The remaining notes are on the crystal's structure and ground state.", "r²SCAN+U can choose the wrong magnetic order, or give one to a crystal that really has none."], "caution": "The crystal's structure or ground state is in some doubt; see the notes after the results.", "values": {"filled_shells": {"Cr 3d": {"electrons_per_atom": 4.0, "centre_eV": -3.28, "lower_mark_eV": -5.8, "upper_mark_eV": -0.4}, "O 2p": {"electrons_per_atom": 5.1, "centre_eV": -3.27, "lower_mark_eV": -5.6, "upper_mark_eV": -1.2}}, "shares_within_0.3_eV_of_the_valence_band_top_percent": {"O 2p": 51, "Cr 3d": 45, "the rest": 4}, "shares_within_0.3_eV_of_the_conduction_band_bottom_percent": {"Cr 3d": 57, "O 2p": 38, "the rest": 5}, "shares_of_the_highest_filled_state_percent": {"O 2p": 56, "Cr 3d": 41, "the rest": 3}, "shares_of_the_lowest_empty_state_percent": {"Cr 3d": 62, "O 2p": 33, "the rest": 5}, "other_spins_edge_below_the_valence_band_top_eV": 0.95, "other_spins_edge_above_the_conduction_band_bottom_eV": 1.43, "top_and_bottom_have_opposite_spins": false}, "structure": {"cell": {"a": 5.127, "b": 7.286, "c": 4.963}, "sites": [["Mg", "4c", 0.0583, 0.25, 0.4915], ["Cr", "4a", 0, 0, 0], ["O", "4c", 0.4444, 0.25, 0.6218], ["O", "8d", 0.1906, 0.5637, 0.6789]], "relaxed_in": "r²SCAN+U (U = 1 eV on Cr)", "starting_structure": "a calculated one from the Materials Project"}, "ground_state": {"method": "r²SCAN+U", "program": "our DFT code", "energy_above_hull_meV_per_atom": 118, "magnetic_order": "ferromagnetic"}, "notes_on_the_results": {"notes": ["The remaining notes are on the crystal's structure and ground state.", "Another structure of this formula, one built by analogy with a form of MgMnO₃, in space group P-1, lies 49 meV per atom below the crystal.", "The electrons with a U may settle in several states, and this is the lowest that a search found in this cell.", "In our tests on oxides of tetravalent or pentavalent Cr, so narrow a gap in r²SCAN with a U was typically a quarter of HSE06's. So it may be several times too narrow, though the only one that we could set against measurement was too wide."]}, "run_times": {"this_property": ["Our DFT code, r²SCAN+U single point with density of states (20 atoms, 144 k-points, 968-point k-mesh for the density of states, spin-polarised): 93 s on 16 vCPUs (Intel Xeon)."]}}